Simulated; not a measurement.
{"formula": "La4Co3FeO12", "space_group": "P-1", "property": "relaxed structure and formation energy", "method": {"name": "r²SCAN+U (U = 2.3 eV on Co and 2.5 eV on Fe)", "program": "dft", "known_error": "On oxides and halides with a U in our tests, it missed measured formation enthalpies by 0.03 eV per atom and volumes by 1% on average. Its competing phases and elements may have used any of our builds. Put on one zero, their energies agreed within 0.13 meV per atom in nine of ten, but about one magnetic run in fifty ended in another state."}, "notes": ["A learned potential took the relaxation's first steps, and DFT finished it. No distortion of lower symmetry was looked for, except any that an order of spins or orbitals brings, so the crystal may be unstable against one.", "The energies of the metals with a U, and of O₂, F₂ and Cl₂, each have a shift that is fitted to measured formation enthalpies.", "A label such as La1 counts that element's sites, in the structure's order.", "The formation energy is relative to double hcp La, Co's fitted energy, Fe's fitted energy and O₂'s fitted energy.", "Our list of phases has no other structure of this formula, so none was compared.", "In our tests on oxides, the gap in r²SCAN with a U missed measured ones by 0.5 eV on average, and was about as often too wide as too narrow.", "r²SCAN+U can choose the wrong magnetic order, or give one to a crystal that really has none."], "caution": "Some of these results are doubtful; see the notes after them.", "values": {"formation_energy_eV_per_atom": -2.627, "energy_above_hull_meV_per_atom": null, "band_gap_eV": 1.6, "density_g_per_cm3": 7.15, "volume_Å3_per_atom": 11.39, "magnetic_order": "antiferromagnetic", "kind_of_order_is_decided_in_this_method": false, "net_moment_μB_per_formula_unit": 0.0, "dimensions_of_bonding": 3, "is_polar": false, "nearest_neighbours_Å": {"Co–O": 1.9, "Fe–O": 1.98, "La–O": 2.4}, "neighbours": {"La1 and La2": "12 O at 2.40 to 3.08 Å [distorted LaO₁₂ cuboctahedron]", "Co1, Co2 and Co3": "6 O at 1.90 to 1.97 Å [CoO₆ octahedron]", "Fe": "6 O (4 at 1.98 and 2 at 1.99 Å) [FeO₆ octahedron]", "O1": "2 Co at 1.94 and 1.97 Å (158° apart) and 3 La (1 at 2.40, 1 at 2.65 and 1 at 2.83 Å)", "O2 and O4": "2 Co at 1.95 Å (163° apart) and 4 La at 2.47 to 3.00 Å", "O3 and O5": "1 Co at 1.91 Å, 1 Fe at 1.98 Å (Co–O–Fe 163°) and 4 La at 2.48 to 3.05 Å", "O6": "1 Co at 1.90 Å, 1 Fe at 1.99 Å (Co–O–Fe 160°) and 3 La (1 at 2.42, 1 at 2.67 and 1 at 2.80 Å)"}, "shortest_distances_of_other_pairs_Å": {"La–Co": 3.26, "La–Fe": 3.28, "La–La": 3.79, "Co–Co": 3.83, "Co–Fe": 3.83}, "lowest_mixture_of_other_formulas": null, "energy_above_that_mixture_meV_per_atom": null}, "structure": {"cell": {"a": 5.419, "b": 5.482, "c": 7.668, "alpha": 90.1, "beta": 90.04, "gamma": 89.99}, "sites": [["La", "2i", -0.0105, 0.4946, 0.7528], ["La", "2i", 0.5118, -0.0024, 0.2479], ["Co", "1a", 0, 0, 0], ["Co", "1b", 0, 0, 0.5], ["Co", "1e", 0.5, 0.5, 0], ["Fe", "1h", 0.5, 0.5, 0.5], ["O", "2i", -0.0049, 0.0677, 0.2479], ["O", "2i", 0.2609, 0.7614, 0.036], ["O", "2i", 0.2302, 0.2605, 0.5333], ["O", "2i", 0.239, 0.2602, 0.9648], ["O", "2i", 0.262, 0.7709, 0.4663], ["O", "2i", 0.5021, 0.5608, 0.7555]], "relaxed_in": "r²SCAN+U (U = 2.3 eV on Co and 2.5 eV on Fe)", "before_relaxation": {"source": "a calculated one from the Materials Project", "space_group": "P-1", "cell": {"a": 5.469, "b": 5.545, "c": 7.884, "alpha": 90.45, "beta": 91.44, "gamma": 90.19}, "sites": [["La", "2i", 0.0039, 0.4977, 0.7559], ["La", "2i", 0.4951, 0.0009, 0.2458], ["Co", "1a", 0, 0, 0], ["Co", "1b", 0, 0, 0.5], ["Co", "1e", 0.5, 0.5, 0], ["Fe", "1h", 0.5, 0.5, 0.5], ["O", "2i", 0.0021, 0.0678, 0.2429], ["O", "2i", 0.211, 0.7276, 0.0337], ["O", "2i", 0.2132, 0.2749, 0.5327], ["O", "2i", 0.2763, 0.2108, 0.9686], ["O", "2i", 0.2765, 0.789, 0.4687], ["O", "2i", 0.4998, 0.5615, 0.7475]]}}, "notes_on_the_results": {"notes": ["The lowest orders lie so close that the rougher and the final runs rank them differently, so the kind of order isn't decided.", "A state with higher spins lies so close that the kind of order isn't decided.", "Another order lies too close to the ground state for the kind of order to be decided.", "Against the structure on which the magnetic orders were first compared, the lowest one's relaxation strains the crystal by up to 1.8% and shifts atoms by up to 0.60 Å.", "Occupations of the d shells' natural orbitals, out of 1 for each spin, with U = 2.3 eV on Co and 2.5 eV on Fe: Co1, majority 1.00, 0.99 × 2, 0.33, 0.30 and minority 1.00, 0.99 × 2, 0.32, 0.29; Co2, 0.99 × 3, 0.35, 0.28 in both spins; Co3, majority 1.00, 0.99 × 2, 0.36, 0.28 and minority 0.99 × 3, 0.31, 0.29; Fe, majority 1.00 × 3, 0.98 × 2 and minority 0.26, 0.25, 0.12, 0.11 × 2.", "Whether the band gap is direct is left open, since the calculated cell, of 40 atoms, is nearly 4 copies of a smaller one, whose bands it folds together.", "In r²SCAN+U, the closest state found with a higher spin on some of its Co lies 18 meV per such Co above the ground state. The balance between spin states depends strongly on the U, so the real crystal may be in another.", "Its low-spin Co has almost no moment, but its two spins fill different mixtures of the d orbitals. This method can give that near a spin crossover, and it may not be real.", "The electrons with a U may settle in several states."]}, "run_times": {"relaxation_and_ground_state": ["The learned potential PET-OMat, first guess at the structure, which DFT may not use (20 atoms): 11 s on 4 vCPUs (AMD EPYC).", "r²SCAN+U single point, 62 runs (spin-polarised): from 9 s (20 atoms, 48 k-points, light settings) to 14 min (80 atoms, 16 k-points, light settings) on 16 vCPUs, summing to 87 min.", "r²SCAN+U single point, 7 runs: from 18 s (20 atoms, 36 k-points, light settings) to 3.0 min (40 atoms, 3×3×3 k-mesh, spin-polarised) on 4 vCPUs, summing to 7.6 min.", "r²SCAN+U search for the lowest filling of the orbitals, 4 runs (20 atoms, 12 k-points, spin-polarised, light settings): 48 s to 13 min each on 4 vCPUs, summing to 30 min.", "r²SCAN+U relaxation, 11 runs (spin-polarised): from 28 s (20 atoms, 36 k-points, 2 steps) to 34 min (40 atoms, 90 k-points, 9 steps) on 16 vCPUs, summing to 71 min.", "r²SCAN+U single point, 5 runs (spin-polarised): from 73 s (20 atoms, 96 k-points, light settings) to 53 min (40 atoms, 90 k-points) on 16 vCPUs, summing to 80 min.", "r²SCAN+U single point (40 atoms, 90 k-points, spin-polarised): 26 min on 32 vCPUs (Intel Xeon).", "r²SCAN+U relaxation, with its SCF unconverged, 2 runs (40 atoms, 3×3×3 k-mesh, spin-polarised): 3.1 to 3.4 min each on 16 vCPUs (Intel Xeon).", "r²SCAN+U relaxation, 2 runs (40 atoms, 3×3×3 k-mesh, spin-polarised): 13 min (2 steps) and 31 min (7 steps) on 16 vCPUs (Intel Xeon).", "r²SCAN+U single point with band energies, 2 runs (40 atoms, 90 k-points, spin-polarised): 4.2 min (bands at 28 k-points) and 5.5 min (bands at 69 k-points) on 16 vCPUs (Intel Xeon).", "Together these used 96 vCPU-hours."]}}